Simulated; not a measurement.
{"formula": "InSb", "space_group": "F-43m", "property": "Seebeck coefficient against doping and temperature", "of": {"carriers": "electrons"}, "method": {"name": "Boltzmann equation at a constant relaxation time, on r²SCAN's bands with spin–orbit coupling and without rVV10", "program": "The DFT code and BoltzTraP2 26.3.1", "known_error": "In our tests on six undoped semimetals at 300 K, it had the wrong sign in four, and missed the measured coefficients by 9 to 177 μV/K. In our tests on 18 doped crystals with gaps under 1 eV in r²SCAN, it missed 76 measured coefficients by 24 μV/K in the median, and nine in ten by under 100."}, "notes": ["BoltzTraP2 interpolated the bands from 83 k-points that symmetry leaves distinct, and misses further points near the edges by about 2 meV.", "The undoped values hang on the gap, and the coefficient above all on the assumption that electrons and holes have the same relaxation time.", "Each mass is that of one parabolic band with as many electrons and the same conductivity or Seebeck coefficient. Those are of the electrons alone, and count the undoped crystal's own among them.", "While one sign of carrier conducts, the coefficient depends on how the relaxation time changes with energy, and not on its length. The second set of values has scattering in proportion to the density of states, which in doped crystals missed measurements by more, nearly always falling short, and sometimes had the wrong sign.", "Doping only moves the Fermi level in the static crystal's bands, which is crude at 10²¹ per cm³. Phonon drag and polarons are left out, and whether the crystal can be so doped or so heated isn't calculated.", "The remaining notes are on the crystal's structure and ground state.", "With spin–orbit coupling a gap in r²SCAN+rVV10 is usually too narrow, so it needn't be nearer the real one than the gap without."], "caution": "Some of these results are doubtful; see the notes after them.", "values": {"net_doping_per_cm3": [1e+18, 1e+19, 1e+20, 1e+21], "seebeck_coefficient_microvolt_per_K": {"300 K": [-68, -33, null, null], "600 K": [-82, -85, null, null], "900 K": [-93, -147, null, null]}, "seebeck_coefficient_with_scattering_by_density_of_states_microvolt_per_K": {"300 K": [-2, 2, null, null], "600 K": [-17, 7, null, null], "900 K": [-21, 2, null, null]}, "conductivity_over_relaxation_time_1e18_per_ohm_m_s": {"300 K": [0.77, 3.6, null, null], "600 K": [1.1, 3.4, null, null], "900 K": [1.9, 3.3, null, null]}, "undoped_seebeck_coefficient_microvolt_per_K": {"300 K": -66, "600 K": -64, "900 K": -80}, "undoped_seebeck_coefficient_with_scattering_by_density_of_states_microvolt_per_K": {"300 K": -37, "600 K": -26, "900 K": -25}, "undoped_conductivity_over_relaxation_time_1e18_per_ohm_m_s": {"300 K": 0.37, "600 K": 0.96, "900 K": 1.8}, "undoped_carriers_of_each_sign_per_cm3": {"300 K": 3.4e+17, "600 K": 1.4e+18, "900 K": 3.9e+18}, "fermi_level_above_the_conduction_band_bottom_eV": {"300 K": [0.15, 0.39, null, null], "600 K": [0.17, 0.36, null, null], "900 K": [0.21, 0.31, null, null]}, "conductivity_mass_in_electron_masses": {"300 K": [0.038, 0.079, null, null], "600 K": [0.051, 0.083, null, null], "900 K": [0.074, 0.095, null, null]}, "seebeck_mass_in_electron_masses": {"300 K": [0.024, 0.052, null, null], "600 K": [0.033, 0.069, null, null], "900 K": [0.065, 0.11, null, null]}, "highest_power_factor_over_relaxation_time_1e10_W_per_m_K2_s": {"300 K": 0.78, "600 K": 9.4, "900 K": 30}, "doping_at_that_power_factor_per_cm3": {"300 K": 2e+19, "600 K": 3e+19, "900 K": 5e+19}, "seebeck_coefficient_at_that_power_factor_microvolt_per_K": {"300 K": -37, "600 K": -114, "900 K": -171}, "gap_of_these_bands_eV": 0.0}, "structure": {"cell": {"a": 6.522}, "sites": [["In", "4a", 0, 0, 0], ["Sb", "4c", 0.25, 0.25, 0.25]], "relaxed_in": "r²SCAN+rVV10", "starting_structure": "a measured one from the Crystallography Open Database"}, "ground_state": {"method": "r²SCAN+rVV10", "program": "dft", "energy_above_hull_meV_per_atom": 0, "magnetic_order": "none"}, "notes_on_the_results": {"notes": ["The undoped crystal's own electrons and holes change the coefficient by 10 μV/K or more up to 10¹⁸ per cm³ at 600 K and up to 10¹⁹ at 900 K, and the second set's often at heavier doping and lower temperature too. Those values hang on the gap, and on giving electrons and holes the same relaxation time. r²SCAN can close a real gap. HSE06 gives these bands a gap of 0.12 eV.", "The bands have next to no gap or overlap, against a gap of 0.12 eV without spin–orbit coupling. A narrow gap or an overlap can change much with the method, and these results with it.", "Within 0.3 eV of their bottom, the conduction bands have minima at Γ (one valley).", "A null Seebeck coefficient at one doping is where the Fermi level would lie over 0.5 eV beyond the gap, which wasn't calculated.", "The highest power factor is sought among the dopings of 10¹⁷ to 10²¹ per cm³ that give the coefficient the carriers' own sign, and leave the Fermi level within 0.5 eV of the gap. At 300, 600 and 900 K it is still rising at one of those limits. At 300 K its coefficient is under 100 μV/K in size, so the carriers' own conduction of heat would leave a poor thermoelectric.", "The remaining notes are on the crystal's structure and ground state.", "In r²SCAN+rVV10, a gap as narrow as this crystal's is often half the real one, or less."]}, "run_times": {"this_property": ["r²SCAN single point, 2 runs (2 atoms): 2 s (5×5×5 k-mesh) and 2 s (8×8×8 k-mesh) on 4 vCPUs (Intel Xeon).", "r²SCAN single point with band energies, 3 runs (2 atoms, 7×7×7 k-mesh): from 2 s (bands at 2 k-points) to 3 s (bands at 72 k-points) on 4 vCPUs (Intel Xeon), summing to 7 s.", "r²SCAN+SOC single point with band energies, 4 runs (2 atoms, 7×7×7 k-mesh): from 7 s (bands at 7 k-points) to 15 s (bands at 51 k-points) on 4 vCPUs, summing to 40 s.", "BoltzTraP2, band interpolation and Boltzmann transport (2 atoms, 8 bands, 83 irreducible k-points): 13 s on 4 vCPUs (AMD EPYC).", "BoltzTraP2, band interpolation and search for valleys (2 atoms, 8 bands, 83 irreducible k-points): 17 s on 4 vCPUs (AMD EPYC).", "Together these used 5.4 vCPU-minutes."]}}